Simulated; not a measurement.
{"step": "Mo(CH2CHCH2)(CH2CHCH)* → Mo(CH2CHCH2)* + CH2CHCH*", "face": "Mo(110)", "about": "Part of a network of reactions for the thermal atomic layer deposition of Mo on itself. The slab was cut from the crystal at rev-vdW-DF2's lattice (a = 3.149 Å), and is 6.7 Å thick, with its lowest 50% of atoms held. In rev-vdW-DF2's tests of this slab with Cl, CO and an adatom, a finer k-mesh than the energies' moved an energy of adsorption by up to 0.03 eV (1.5%), a wider cell (where the site was the same) by 0.02 eV (0.8%), and more held layers by 0.02 eV (0.9%), where the percentages are of those energies' mean size. ", "method": "Plane-wave PAW DFT in our DFT code. rev-vdW-DF2 made the structures and vibrations, from starts that learned potentials proposed, and r²SCAN+rVV10, optB88-vdW and RPBE are single points on those structures. optB88-vdW is close kin to rev-vdW-DF2, so their agreement shows little, and RPBE has no dispersion, so it binds large fragments too weakly. A star marks what is adsorbed. Each fragment is alone in its cell on a clean face, where a film that grows is crowded and rough. Energies are electronic, with no zero-point energy unless they say so. The slab is Mo64, with its lowest 32 atoms held, in a cell of 1.12 nm² by 25 Å, with a dipole correction. Its k-mesh is 2×2 shifted for structures and 3×3 for energies, which are extrapolated from a Gaussian smearing of 0.2 eV. Each energy had a search for lower electronic states. rev-vdW-DF2's also tested for a magnet, and the other methods have spin only where it found one. Wavenumbers are with the slab held still, so by the reduced mass the stretch of a bond to one of its atoms is too low, by up to about half where that atom is much the lighter. Reactants and products are each at their lowest found, and apart, from runs that aren't among those timed here. Atoms count as bonded within 1.22 times the sum of their covalent radii plus 0.1 Å, and hollows of different stacking aren't told apart.", "search": "The learned potential PET-MAD began 32 scans, and refined the lowest, which it also tried at 24 other places. Another learned potential climbed from 32 copies of the lowest tops. DFT tried 3 of the lowest paths, and a lower one may exist. Moves between sites and conformers are taken to be faster than the step. One calculator jumped between all these structures, which is the likely cause of any warning on its trajectory's energy.", "known_errors": ["Against 15 barriers of small molecules on Ru, Rh, Ir and NiAl, derived from measurements (three are those of functionals that match molecular beams, one of them RPBE), the mean absolute error was 0.41 eV (46% of the mean size) in rev-vdW-DF2, 0.50 (55%) in r²SCAN+rVV10, 0.35 (39%) in optB88-vdW and 0.16 (18%) in RPBE. On average rev-vdW-DF2 put the 7 from the gas 0.56 eV (77%) too low, the 5 splittings on the surface 0.29 eV (31%) too low and the 3 recombinations 0.28 eV (22%) too high. In rev-vdW-DF2, 29 differences between them of over 0.2 eV (0.87 on average) were 58% off, and 86% had the right sign. So rev-vdW-DF2 missed our pass mark (0.2 eV and 25%, with differences under 50% off and 85% right in sign). RPBE met it. Trends between faces are barely tested. No measured case had a halogen, a precursor or a large ligand, or was on Mo or a silicide.", "In all 26 whole reactions that were checked against tabulated enthalpies (of metal halides, carbonyls and RuO₄), all four methods put the way from the gaseous precursor to the film too far uphill, by a mean 1.6 to 1.9 eV a molecule (47% to 57% of the mean size). Their spread doesn't show this error, and how it's shared among the steps is unknown.", "A random 162 steps were searched again on PET-MAD alone, about three times as hard and from another seed. In rev-vdW-DF2 its top was over 0.1 eV lower (about 14% of a typical barrier) in 24, and that much higher in 11. Only 10 of the lower ones were converged saddles that lead to the products, and those were at most 0.5 eV lower.", "As a test of the program alone, VASP made r²SCAN+rVV10 single points on the same structures for 1099 steps of smaller fragments without spin. Its barriers differed from our DFT code's by a mean 0.004 eV (0.6% of their mean size), and by at most 0.03."], "outcome": "The top is a saddle that was converged on DFT's forces, with a negative curvature along its mode. DFT relaxations from its two sides gave the structures before and after it. Those could stop at 0.05 eV/Å, so either may be a shelf and no true minimum.", "top_above_the_reactants_eV": {"rev-vdW-DF2": 0.9, "r²SCAN+rVV10": 0.95, "optB88-vdW": 0.9, "RPBE": 1.02, "range": "0.12 eV, 13% of their mean size (0.05 eV without RPBE)"}, "reaction_energy_eV": {"rev-vdW-DF2": -0.05, "r²SCAN+rVV10": -0.03, "optB88-vdW": -0.02, "RPBE": 0.09, "range": "0.14 eV, of values near zero (0.03 eV without RPBE)", "signs": "differ, but only by RPBE's"}, "rates": {"about": "By transition-state theory, at kT/h over the highest in free energy of the top and the two sides, with no tunnelling, diffusion or count of equivalent paths. Where two fragments meet, a constant is per site, and is to be multiplied by both coverages. The adsorbate's atoms vibrate harmonically on a rigid slab, with imaginary modes and those under 50 cm⁻¹ raised to that, which understates the entropy of what is loosely bound.", "°C": [200, 300, 400], "forward": {"rev-vdW-DF2_zero_point_change_to_the_top_eV": -0.05, "rev-vdW-DF2_prefactor_over_the_top_at_300_°C_per_s": "5.5e+12", "log10_rate_constant_per_s": {"rev-vdW-DF2": [3.7, 5.3, 6.4], "r²SCAN+rVV10": [3.2, 4.9, 6.1], "optB88-vdW": [3.7, 5.3, 6.4], "RPBE": [2.5, 4.3, 5.6], "range": [1.2, 1.0, 0.8], "range_without_RPBE": [0.5, 0.4, 0.3]}}, "backward": {"rev-vdW-DF2_zero_point_change_to_the_top_eV": -0.06, "rev-vdW-DF2_prefactor_over_the_top_at_300_°C_per_s": "8.4e+12", "log10_rate_constant_per_s": {"rev-vdW-DF2": [3.4, 5.1, 6.3], "r²SCAN+rVV10": [3.0, 4.8, 6.1], "optB88-vdW": [3.6, 5.3, 6.5], "RPBE": [3.6, 5.3, 6.5], "range": [0.6, 0.5, 0.4], "range_without_RPBE": [0.6, 0.5, 0.4]}}}, "in_rev-vdW-DF2": {"apart": {"Mo(CH2CHCH2)(CH2CHCH)*": "Mo to 4 Mo; C to 1 Mo (×2); C to 3 Mo (×2); H to 1 Mo (×4); C to 2 Mo", "Mo(CH2CHCH2)*": "Mo to 4 Mo; C to 3 Mo; H to 1 Mo; C to 1 Mo; C to 2 Mo", "CH2CHCH*": "C to 3 Mo; H to 1 Mo (×2); C to 1 Mo; C to 2 Mo"}, "along_the_path": {"before": {"eV_against_the_top_on_the_structures_mesh": -0.13, "parting_Mo1–C14_Å": 2.52, "bonded": "Mo to 4 Mo; C to 1 Mo (×4); H to 1 Mo (×3); C to 3 Mo (×2)"}, "top": {"eV_against_the_top_on_the_structures_mesh": 0.0, "parting_Mo1–C14_Å": 3.18, "bonded": "Mo to 4 Mo; C to 1 Mo (×3); C to 3 Mo (×2); H to 1 Mo (×2); C to 2 Mo"}, "after": {"eV_against_the_top_on_the_structures_mesh": -0.07, "parting_Mo1–C14_Å": 3.53, "bonded": "Mo to 4 Mo; C to 1 Mo (×3); C to 3 Mo (×2); H to 1 Mo (×3); C to 2 Mo"}}, "at_the_top": {"bonds_to_the_slab_Å": {"Mo1–Mo(s)": [2.39, 2.58, 2.75, 3.02], "C2–Mo(s)": [2.63], "C5–Mo(s)": [2.45], "C7–Mo(s)": [2.26, 2.4, 2.58], "H9–Mo(s)": [2.11], "C10–Mo(s)": [2.15, 2.31, 2.32], "H11–Mo(s)": [2.1], "C12–Mo(s)": [2.22], "C14–Mo(s)": [2.37, 2.42]}, "own_bonds_Å": {"Mo1–C2": 2.15, "Mo1–C5": 2.29, "C2–C5": 1.47, "C5–C7": 1.5, "C10–H11": 1.14, "C10–C12": 1.43, "C12–C14": 1.47, "Mo1–H16": 2.16, "C14–H16": 1.15}, "bader_charge_e": -1.81, "bader_charges_e": {"Mo1": 0.33, "C2": -0.34, "C5": -0.23, "C7": -0.43, "C10": -0.61, "C12": -0.16, "C14": -0.34}, "work_function_eV": {"clean": 4.84, "with_it": 3.86}, "d_band_centre_of_the_bonded_atoms_when_clean_eV": -0.21, "largest_move_of_a_slab_atom_Å": 0.19, "wavenumbers_cm-1": "145i 101 114 128 193 195 216 269 284 331 346 385 390 434 454 476 484 596 610 633 687 764 767 836 912 949 965 987 1040 1051 1096 1129 1143 1199 1264 1277 1278 1310 1329 2325 2511 2548 2587 2730 2919 2966 3010 3023", "structure_Å": "Mo1 0.00 0.00 1.91; C2 -2.02 0.23 2.60; H3 -1.83 0.74 3.56; H4 -2.98 0.61 2.15; C5 -1.84 -1.22 2.52; H6 -1.36 -1.74 3.37; C7 -2.86 -2.07 1.81; H8 -2.86 -3.11 2.21; H9 -3.89 -1.65 2.05; C10 4.45 0.35 1.60; H11 5.40 0.80 2.05; C12 4.12 -0.86 2.29; H13 4.78 -1.28 3.05; C14 2.81 -1.48 2.08; H15 2.64 -2.40 2.66; H16 2.00 -0.70 2.33; Mo(s) -1.22 -1.46 0.16; Mo(s) -2.16 1.16 0.15; Mo(s) 1.48 -1.39 0.06; Mo(s) 0.58 1.27 -0.03; Mo(s) -3.02 -3.94 0.05; Mo(s) -3.98 -1.41 -0.04; Mo(s) 5.99 1.13 0.05; Mo(s) 4.18 -1.45 0.15; Mo(s) 3.25 1.27 0.07"}}, "run_times": ["a search for a fragment's poses with the learned potential PET-MAD (80 atoms): 787 s on 16 vCPUs (AMD EPYC).", "a search for a step's saddles with the learned potential PET-MAD (80 atoms): 1,290 s on 16 vCPUs (Intel Xeon).", "rev-vdW-DF2 search for a saddle and its ends in our DFT code, with the learned potential PET-MAD choosing the steps, 2 runs (80 atoms): 687 to 853 s each on 16 vCPUs (AMD EPYC).", "rev-vdW-DF2 relaxation of a slab in our DFT code (64 atoms): 29 s on 16 vCPUs (AMD EPYC).", "rev-vdW-DF2 single point on a slab in our DFT code, with a search for lower electronic states, 3 runs (64 to 80 atoms): 20 to 468 s each on 16 vCPUs (AMD EPYC).", "r²SCAN+rVV10 single point on a slab in our DFT code, with a search for lower electronic states, 2 runs (64 to 80 atoms): 166 to 222 s each on 16 vCPUs (AMD EPYC).", "optB88-vdW single point on a slab in our DFT code, with a search for lower electronic states, 2 runs (64 to 80 atoms): 41 to 90 s each on 16 vCPUs (AMD EPYC).", "RPBE single point on a slab in our DFT code, with a search for lower electronic states, 2 runs (64 to 80 atoms): 45 to 55 s each on 16 vCPUs (AMD EPYC).", "searches for saddles and their ends with a learned potential, and not DFT (80 atoms): 32 s on one shared H100.", "rev-vdW-DF2 force constants of an adsorbate by finite differences in our DFT code, 3 runs (80 atoms): 724 to 817 s each on 16 vCPUs (AMD EPYC)."]}